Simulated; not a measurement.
{"formula": "AlN", "space_group": "P4_2/mnm", "property": "point defect", "of": {"defect": "Ti on Al's site"}, "method": {"name": "HSE06 supercell at one k-point, with the atoms held where r²SCAN left them after a search in PBEsol, and corrected for its size", "program": "VASP 6.6.1, with our DFT code for the band gap and the permittivities, and pydefect 0.10.1 for the correction", "known_error": "Twelve levels of V to Ni in five semiconductors, none an oxide or halide, lay 0.2 eV too near the valence band on average and up to 0.75."}, "notes": ["Charges from +1 to −3 were calculated, in a supercell of 64 atoms whose images lie 9.7 Å apart. There, at one mean-value k-point, away from Γ, VASP relaxed 22 defect structures with PBEsol, and then, with r²SCAN, the best at each charge that the defect held. A relaxation stops, often at its first step in the second functional, once it is predicted to gain under 4 meV more in the first or 8 meV in the second, and that gain is counted. One that runs out of steps may have up to 50 meV left. The size correction (after Kumagai and Oba) uses a static permittivity of 6.9 to 8.3 by axis.", "Where Ti has a partly filled d or f shell, its levels are less sure, since its structures and spins come from semilocal functionals, and a hybrid too can misplace such a shell.", "Each charge's spin was chosen at a k-point that splits degenerate levels, and in PBEsol unless another came close there, so a higher one may be the true one. Only the nearest neighbours are listed, so longer bonds may be left out.", "The remaining notes are on the crystal's structure and ground state.", "The gap in r²SCAN is typically 20 to 30% too narrow, by our tests."], "caution": "Some of these results are doubtful; see the notes after them.", "values": {"host_band_gap_eV": 5.2, "stable_charges": [1, 0, -1], "transition_levels": [{"charges": "+1/0", "above_valence_band_eV": 3.35, "below_conduction_band_eV": 1.86}, {"charges": "0/-1", "above_valence_band_eV": 5.01, "below_conduction_band_eV": 0.2}]}, "structure": {"cell": {"a": 5.286, "c": 3.1}, "sites": [["Al", "4f", 0.1768, 0.1768, 0], ["N", "4g", 0.1848, 0.8152, 0]], "relaxed_in": "r²SCAN", "starting_structure": "a calculated one from the Open Quantum Materials Database"}, "ground_state": {"method": "r²SCAN", "program": "our DFT code", "energy_above_hull_meV_per_atom": 33, "magnetic_order": "none"}, "notes_on_the_results": {"notes": ["VASP then ran HSE06 on three of the defect's structures and on the perfect cell, with the atoms held. Those are the states that were stable in r²SCAN or might become so, with any other spin that lay lowest in PBEsol but that neither of the two could hold, and the hybrid hasn't tested any other charge. The valence-band top is the perfect cell's highest level, moved by r²SCAN's step from its k-point to the true top, and the gap of 5.2 eV is HSE06's by our DFT code.", "As the Fermi level rises through the gap, the defect's charge goes from +1 to 0, then −1. (+1/0) lies 3.35 eV above the valence-band top and 1.86 eV below the conduction-band bottom. (0/−1) lies 5.01 eV above the valence-band top and 0.20 eV below the conduction-band bottom.", "Counting from the valence-band top, the study from r²SCAN's energies, in the same gap, has (+1/0) at 3.69 eV; (0/−1) at 5.09 eV.", "At a charge of +1, it has 4 N at 1.90 to 1.95 Å, where Al had 4 N at 1.86 to 1.91 Å. At a charge of 0, with one unpaired electron and 93% of the atoms' spin on one Ti, it has 4 N at 1.94 to 2.09 Å, where Al had 4 N at 1.86 to 1.91 Å. At a charge of −1, with two unpaired electrons and 95% of the atoms' spin on one Ti, it has 4 N at 2.04 to 2.20 Å, where Al had 4 N at 1.86 to 1.91 Å.", "HSE06 often makes so wide a gap too narrow, by a few tenths of an eV or, in the widest, by over 2 eV, so levels may lie further from one edge or both than is given, and one just inside the true gap may be missed.", "The remaining notes are on the crystal's structure and ground state.", "The crystal lies 33 meV per atom above another structure of this formula, a measured one (COD 9008860) in space group P6_3mc."]}, "run_times": {"this_property": ["Our DFT code, r²SCAN single point (8 atoms, 90 k-points): 4 s on 4 vCPUs (AMD EPYC).", "Our DFT code, HSE06 single point with band energies (8 atoms, 54 k-points, bands at 1 k-point): 7 s on 16 vCPUs (AMD EPYC).", "Our DFT code, r²SCAN single point with band energies (8 atoms, 250 k-points, bands at 4 k-points): 5 s on 4 vCPUs (AMD EPYC).", "Our DFT code, r²SCAN DFPT Γ-point phonons, permittivity and Born charges with their ground state (8 atoms, 90 k-points, further k-points of its own for the field's response): 16 s on 4 vCPUs (AMD EPYC).", "pydefect, finite-size charge corrections, 26 runs: 1 to 3 s each on 4 vCPUs (AMD EPYC), summing to 59 s.", "Its runs, timed or not, include those on the perfect crystal, and the semilocal search for the defect's structures."]}}